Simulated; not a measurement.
{"formula": "Sr2YTaO6", "space_group": "I4/m", "property": "Seebeck coefficient against doping and temperature", "of": {"carriers": "electrons"}, "method": {"name": "Boltzmann equation at a constant relaxation time, on HSE06's bands with spin–orbit coupling, as our own script fitted them to its levels and r²SCAN's", "program": "The DFT code and BoltzTraP2 26.3.1", "known_error": "In our only tests with gaps over 1 eV in r²SCAN, on three oxides and TiCoSb, whose gaps reach 2.2 eV, it fell short of all 14 measured coefficients, typically by a third."}, "notes": ["BoltzTraP2 interpolated the bands from 321 k-points that symmetry leaves distinct, and misses further points near the edges by about 2 meV.", "Each mass is that of one parabolic band with as many electrons and the same conductivity or Seebeck coefficient.", "The values without an axis are for grains of all orientations side by side.", "While one sign of carrier conducts, the coefficient depends on how the relaxation time changes with energy, and not on its length. The second set of values has scattering in proportion to the density of states, which in doped crystals missed measurements by more, nearly always falling short, and sometimes had the wrong sign.", "The highest power factor is sought among the dopings of 10¹⁷ to 10²¹ per cm³ that give the coefficient the carriers' own sign, and leave the Fermi level within 0.5 eV of the gap.", "Doping only moves the Fermi level in the static crystal's bands, which is crude at 10²¹ per cm³. Phonon drag and polarons are left out, and whether the crystal can be so doped or so heated isn't calculated.", "The remaining notes are on the crystal's structure and ground state.", "A real form can lie above another if it is made at high pressure or temperature. DFT can also misrank two forms, as r²SCAN puts rutile above anatase, and hcp Co above bcc.", "In a wide-gap oxide of Ti, V, Nb, Ta, Mo or W, the gap in r²SCAN is typically 0 to 15% below the measured edge of absorption, by our tests."], "structure": {"cell": {"a": 5.795, "c": 8.411}, "sites": [["Sr", "4d", 0, 0.5, 0.25], ["Y", "2a", 0, 0, 0], ["Ta", "2b", 0, 0, 0.5], ["O", "4e", 0, 0, 0.2633], ["O", "8h", 0.2029, 0.3278, 0]], "relaxed_in": "r²SCAN", "starting_structure": "a calculated one from the Materials Project"}, "values": {"net_doping_per_cm3": [1e+18, 1e+19, 1e+20, 1e+21], "seebeck_coefficient_microvolt_per_K": {"300 K": [-545, -352, -191, -73], "600 K": [-681, -484, -293, -121], "900 K": [-737, -539, -342, -156]}, "seebeck_coefficient_with_scattering_by_density_of_states_microvolt_per_K": {"300 K": [-436, -245, -96, -58], "600 K": [-576, -380, -202, -93], "900 K": [-659, -462, -272, -120]}, "seebeck_coefficient_by_axis_microvolt_per_K": {"a": {"300 K": [-542, -349, -192, -74], "600 K": [-684, -486, -296, -124], "900 K": [-742, -544, -348, -162]}, "c": {"300 K": [-548, -354, -190, -72], "600 K": [-679, -482, -291, -118], "900 K": [-733, -535, -338, -150]}}, "conductivity_over_relaxation_time_1e18_per_ohm_m_s": {"300 K": [0.03, 0.3, 3.0, 31], "600 K": [0.03, 0.3, 3.0, 30], "900 K": [0.03, 0.3, 3.0, 29]}, "conductivity_over_relaxation_time_by_axis_1e18_per_ohm_m_s": {"a": {"300 K": [0.02, 0.2, 1.9, 21], "600 K": [0.02, 0.2, 2.0, 20], "900 K": [0.02, 0.2, 2.0, 20]}, "c": {"300 K": [0.05, 0.5, 5.0, 51], "600 K": [0.05, 0.5, 5.0, 50], "900 K": [0.049, 0.49, 4.9, 47]}}, "fermi_level_above_the_conduction_band_bottom_eV": {"300 K": [-0.09, -0.02, 0.05, 0.19], "600 K": [-0.25, -0.13, 0.0, 0.18], "900 K": [-0.44, -0.26, -0.07, 0.16]}, "conductivity_mass_in_electron_masses": {"300 K": [0.94, 0.94, 0.95, 0.92], "600 K": [0.94, 0.94, 0.94, 0.94], "900 K": [0.95, 0.95, 0.95, 0.97]}, "seebeck_mass_in_electron_masses": {"300 K": [1.5, 1.5, 1.9, 2.5], "600 K": [2.1, 2.2, 2.2, 2.3], "900 K": [2.2, 2.2, 2.2, 2.1]}, "highest_power_factor_over_relaxation_time_1e10_W_per_m_K2_s": {"300 K": 19, "600 K": 46, "900 K": 71}, "doping_at_that_power_factor_per_cm3": {"300 K": 6e+20, "600 K": 7e+20, "900 K": 1e+21}, "seebeck_coefficient_at_that_power_factor_microvolt_per_K": {"300 K": -102, "600 K": -146, "900 K": -159}, "gap_of_these_bands_eV": 5.39}, "ground_state": {"method": "r²SCAN", "program": "dft", "energy_above_hull_meV_per_atom": 16, "magnetic_order": "none"}, "notes_on_the_results": {"notes": ["The bands are r²SCAN's, corrected by a fit to HSE06's own levels at 54 k-points. Near the edges the fit misses a point that is left out of it by about 5 meV, on average.", "The bands have a gap of 5.39 eV, against a gap of 4.36 eV in r²SCAN with spin–orbit coupling.", "Within 0.3 eV of their bottom, the conduction bands have minima at Γ (one valley) and at Γ (one valley, 0.12 eV higher).", "The remaining notes are on the crystal's structure and ground state.", "The crystal lies 16 meV per atom above another structure of this formula, a measured one (COD 2100266) in space group P2_1/c."]}, "run_times": {"this_property": ["r²SCAN+SOC single point with band energies, 5 runs (10 atoms, 4×4×4 k-mesh): from 7 s (bands at 12 k-points) to 25 s (bands at 148 k-points) on 16 vCPUs (AMD EPYC), summing to 79 s.", "r²SCAN+SOC single point with band energies, 2 runs (10 atoms, 4×4×4 k-mesh): 13 s (bands at 6 k-points) and 17 s (bands at 9 k-points) on 4 vCPUs (AMD EPYC).", "Gaussian-process model of a hybrid's correction to the bands, 3 runs: 3 s each on 4 vCPUs (AMD EPYC), summing to 9 s.", "HSE06+SOC single point with band energies, 2 runs (10 atoms, 3×3×3 k-mesh, light settings): 39 s (bands at 20 k-points) and 65 s (bands at 28 k-points) on 16 vCPUs (AMD EPYC).", "BoltzTraP2, band interpolation and Boltzmann transport (10 atoms, 12 bands, 321 irreducible k-points): 9 s on 4 vCPUs (AMD EPYC).", "BoltzTraP2, band interpolation and search for valleys (10 atoms, 12 bands, 321 irreducible k-points): 5 s on 4 vCPUs (AMD EPYC).", "Together these used 52 vCPU-minutes."]}}